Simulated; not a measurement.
{"formula": "K4Si23", "space_group": "Pm-3n", "property": "relaxed structure and ground state", "method": {"name": "BEEF-vdW", "program": "VASP 6.6.1", "in_general": "The crystal is relaxed with density functional theory in VASP, a plane-wave PAW code, using BEEF-vdW, a nonlocal van der Waals functional that was trained on molecules, solids and surfaces, with spin. DFT starts from a learned potential's guess (PET-MAD or PET-OMat) where that lies near the starting structure, and from the starting structure too where the guess goes far. A few collinear magnetic orders are tried wherever a moment survives, and the relaxation keeps the starting symmetry unless such an order lowers it. All this is at 0 K, for perfectly ordered crystals, without zero-point energy, spin–orbit coupling or a Hubbard U. VASP gives the energies, forces and stresses, and our own optimiser moves the atoms and the cell, with the stress corrected for the finite cutoff."}, "structure": {"cell": {"a": 10.338}, "sites": [["K", "2a", 0, 0, 0], ["K", "6c", 0.25, 0, 0.5], ["Si", "6d", 0.25, 0.5, 0], ["Si", "16i", 0.1849, 0.1849, 0.1849], ["Si", "24k", 0, 0.1187, 0.3063]], "relaxed_in": "BEEF-vdW", "starting_structure": "a calculated one from the Materials Project", "before_relaxation": {"space_group": "Pm-3n", "cell": {"a": 10.285}, "sites": [["K", "2a", 0, 0, 0], ["K", "6c", 0.25, 0, 0.5], ["Si", "6d", 0.25, 0.5, 0], ["Si", "16i", 0.185, 0.185, 0.185], ["Si", "24k", 0, 0.1184, 0.3066]]}}, "values": {"volume_Å3_per_atom": 20.46, "density_g_per_cm3": 2.41, "formation_energy_eV_per_atom": 0.01, "band_gap_eV": 0.0, "magnetic_order": "none"}, "notes_on_the_results": {"notes": ["Relaxed K₄Si₂₃: space group Pm-3n, 54 atoms in the primitive cell, 20.46 Å³ per atom, 2.41 g/cm³", "Neighbours: K1 has 20 Si (8 at 3.31 and 12 at 3.40 Å). K2 has 24 Si at 3.49 to 3.99 Å. Si1 has 4 Si at 2.42 Å and 4 K at 3.66 Å. Si2 has 4 Si (1 at 2.33 and 3 at 2.39 Å) and 4 K (1 at 3.31 and 3 at 3.84 Å) [12 more Si at 3.82 to 3.88 Å]. Si3 has 4 Si (2 at 2.39, 1 at 2.42 and 1 at 2.45 Å) and 4 K (1 at 3.40, 2 at 3.49 and 1 at 3.99 Å) [10 more Si at 3.84 to 3.92 Å].", "Formation energy: 0.010 eV per atom, from bcc K (space group Im-3m) and Si (space group Fd-3m).", "Magnetism: no moments survive from a start with parallel spins.", "Band gap (BEEF-vdW): none, so it is a metal. Its Fermi level lies about 0.6 eV above a gap of about 1.3 eV, with 8 electrons between them for every 54 atoms. The density of states at the Fermi level, averaged over about 0.1 eV, is 0.35 per eV per atom."]}, "run_times": {"this_calculation": ["The learned potential PET-MAD, first guess at the structure, which DFT may not use (54 atoms): 16 s on 4 vCPUs (Intel Xeon).", "VASP, BEEF-vdW single point, 2 runs (54 atoms): 2.4 min (4 k-points, spin-polarised, light settings) and 3.8 min (54 k-points) on 32 vCPUs (Intel Xeon).", "The learned potential PET-OMat, finite-difference Hessian to precondition DFT's relaxation (54 atoms): 14 s on 4 vCPUs (Intel Xeon).", "VASP, BEEF-vdW relaxation (54 atoms, 3×3×3 k-mesh, 4 steps): 9.5 min on 32 vCPUs (AMD EPYC).", "VASP, BEEF-vdW single point with band energies (54 atoms, 54 k-points, bands at 26 k-points): 13 min on 32 vCPUs (AMD EPYC).", "Together these used 15 vCPU-hours."]}}